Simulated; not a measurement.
{"step": "HCOOH* → HCOO* + H*", "covered_by": "chd*, 3 in the cell, or 1.9 a nm²", "abbreviations": {"chd": "1,3-cyclohexadiene, C6H8"}, "face": "Ru(0001)", "about": "Part of a network of reactions for the thermal atomic layer deposition of Ru on itself. The slab was cut from the crystal at rev-vdW-DF2's lattice (a = 2.711, c = 4.276 Å), and is 6.4 Å thick, with its lowest 50% of atoms held. In rev-vdW-DF2's tests of this slab with Cl, CO and an adatom, a finer k-mesh than the energies' moved an energy of adsorption by up to 0.01 eV (0.5%), a wider cell (where the site was the same) by 0.01 eV (0.6%), and more held layers by 0.07 eV (3.3%), where the percentages are of those energies' mean size.", "method": "Plane-wave PAW DFT in our DFT code. rev-vdW-DF2 made the structures and vibrations, from starts that learned potentials proposed, and r²SCAN+rVV10, optB88-vdW and RPBE are single points on those structures. optB88-vdW is close kin to rev-vdW-DF2, so their agreement shows little. RPBE has no dispersion, so it binds large fragments too weakly, to the slab and to each other. A star marks what is adsorbed. Energies are electronic, with no zero-point energy unless they say so. PET-MAD ran with D3 dispersion. The slab is Ru100, with its lowest 50 atoms held, in a cell of 1.59 nm² by 25 Å, with a dipole correction. Its k-mesh is 2×2 shifted for structures and 3×3 shifted for energies, which are extrapolated from a Gaussian smearing of 0.2 eV. Each energy had a search for lower electronic states. rev-vdW-DF2's also tested for a magnet, and the other methods have spin only where it found one. In a bond or a structure the slab's atoms are marked (s) and the layer's (l), and z is from the slab's highest atom under the layer alone. Atoms count as bonded within 1.22 times the sum of their covalent radii plus 0.1 Å, and hollows of different stacking aren't told apart. Wavenumbers are with the slab held still, so by the reduced mass the stretch of a bond to one of its atoms is too low, by up to about half where that atom is much the lighter. The layer is held still too, so the stretch of a heavy atom's bond to one of its light atoms can be several times too low. The layer's copies are spectators, and whatever the equation names is added to them. Every structure has that same count, which stay whole on the slab but are arranged anew, and its energy is taken against the layer alone, as its own search arranged it, which needn't be the lowest way. What is added can squeeze the spectators into the rest of a small cell, which can cost more than on a wide face at this coverage. Only a metal atom that is added, bare or in a complex, may bond to spectators, and not if one of its ligands is their like. Any other bond to one counts as another species, and so as another step. Whether such a layer would form, or last at a process's temperature, isn't tested here. Each reactant and product is at its lowest found, in a cell of its own with the whole layer.", "the_layer_alone_in_rev-vdW-DF2": {"copies_by_their_bonds": {"C to 1 Ru (×3); C to 2 Ru; H to 1 Ru": 3}}, "search": "The learned potential PET-MAD began 18 scans and 40 guesses with the bonds half made, tried tops in 64 further arrangements of the spectators, and refined the lowest. DFT tried 3 of its lowest paths, and a lower one may exist. Moves between sites, of the spectators too, are taken to be faster than the step.", "known_errors": ["Against 15 barriers of small molecules on Ru, Rh, Ir and NiAl, derived from measurements (three are those of functionals that match molecular beams, one of them RPBE), the mean absolute error was 0.41 eV (46% of the mean size) in rev-vdW-DF2, 0.50 (55%) in r²SCAN+rVV10, 0.35 (39%) in optB88-vdW and 0.16 (18%) in RPBE. On average rev-vdW-DF2 put the 7 from the gas 0.56 eV (77%) too low, the 5 splittings on the surface 0.29 eV (31%) too low and the 3 recombinations 0.28 eV (22%) too high. In rev-vdW-DF2, 29 differences between them of over 0.2 eV (0.87 on average) were 58% off, and 86% had the right sign. So rev-vdW-DF2 missed our pass mark (0.2 eV and 25%, with differences under 50% off and 85% right in sign). RPBE met it. Trends between faces are barely tested. No measured case had a halogen, a precursor or a large ligand, or was on Mo or a silicide.", "That check is of clean faces. Among spectators only two values were checked, water's binding among O on Ru and CO's barrier to burning among O on Rh (with 0.44 of a layer, against the measured 0.5), and the mean absolute error was 0.18 eV (20% of the mean size) in rev-vdW-DF2, 0.33 (37%) in r²SCAN+rVV10, 0.18 (21%) in optB88-vdW and 0.27 (30%) in RPBE. These are too few for a pass.", "A lower arrangement may exist. A fragment that is no step's reactant has seldom had such a start.", "Of 161 random states and tops on covered faces, a search twice as long from another seed found one lower by over 0.1 eV for 29 (18%), by 1.12 eV at most, and only a higher one for 25. It found one for 1 of the 2 that had none.", "In 14 random cases with no spin in the narrower cells, VASP's r²SCAN+rVV10 gave the saddles' heights over their two ends within 0.008 eV of this program's on average (1.0% of their mean size), and 0.04 eV at worst."], "outcome": "The top is a saddle that was converged on DFT's forces, with a negative curvature along its mode. DFT relaxations from its two sides gave the structures before and after it. Those could stop at 0.05 eV/Å, so either may be a shelf and no true minimum.", "top_above_the_reactants_eV": {"covered": {"rev-vdW-DF2": 0.15, "r²SCAN+rVV10": 0.1, "optB88-vdW": 0.2, "RPBE": 0.26, "range": "0.16 eV, 90% of their mean size (0.10 eV without RPBE)"}, "clean": {"rev-vdW-DF2": 0.31, "r²SCAN+rVV10": 0.32, "optB88-vdW": 0.33, "RPBE": 0.39}}, "top_above_the_free_molecule_eV": {"covered": {"rev-vdW-DF2": -0.63, "r²SCAN+rVV10": -0.71, "optB88-vdW": -0.7, "RPBE": 0.33, "range": "1.04 eV, 176% of their mean size (0.08 eV without RPBE)", "signs": "differ, but only by RPBE's"}, "clean": {"rev-vdW-DF2": -0.53, "r²SCAN+rVV10": -0.7, "optB88-vdW": -0.54, "RPBE": 0.2}}, "top_above_the_products_eV": {"covered": {"rev-vdW-DF2": 1.33, "r²SCAN+rVV10": 1.63, "optB88-vdW": 1.26, "RPBE": 1.29, "range": "0.37 eV, 27% of their mean size (0.37 eV without RPBE)"}, "clean": {"rev-vdW-DF2": 1.39, "r²SCAN+rVV10": 1.55, "optB88-vdW": 1.39, "RPBE": 1.24}}, "reaction_energy_eV": {"covered": {"rev-vdW-DF2": -1.19, "r²SCAN+rVV10": -1.53, "optB88-vdW": -1.06, "RPBE": -1.04, "range": "0.49 eV, 41% of their mean size (0.47 eV without RPBE)", "signs": "agree"}, "clean": {"rev-vdW-DF2": -1.07, "r²SCAN+rVV10": -1.23, "optB88-vdW": -1.06, "RPBE": -0.86}}, "rise_of_the_top_from_the_clean_face_eV": {"rev-vdW-DF2": -0.11, "r²SCAN+rVV10": -0.01, "optB88-vdW": -0.16, "RPBE": 0.13, "range": "0.29 eV, 283% of their mean size (0.15 eV without RPBE)", "signs": "differ, but only by RPBE's"}, "rates": {"about": "By transition-state theory, at kT/h over the highest in free energy of the top and the two sides, with no tunnelling, diffusion or count of equivalent paths. Where two fragments meet, a constant is per site, and is to be multiplied by both coverages. The adsorbate's atoms vibrate harmonically on a rigid slab, with imaginary modes and those under 50 cm⁻¹ raised to that, which understates the entropy of what is loosely bound. They leave out the layer's own vibrations and the entropy of its arrangements.", "°C": [200, 300, 400], "forward": {"rev-vdW-DF2_zero_point_change_to_the_top_eV": -0.17, "rev-vdW-DF2_prefactor_over_the_top_at_300_°C_per_s": "7.8e+12", "log10_rate_constant_per_s": {"rev-vdW-DF2": [13.0, 13.1, 13.1], "r²SCAN+rVV10": [13.0, 13.1, 13.1], "optB88-vdW": [12.5, 12.6, 12.8], "RPBE": [11.9, 12.1, 12.3], "range": [1.1, 1.0, 0.8], "range_without_RPBE": [0.5, 0.5, 0.3]}}, "backward": {"rev-vdW-DF2_zero_point_change_to_the_top_eV": -0.09, "rev-vdW-DF2_prefactor_over_the_top_at_300_°C_per_s": "3.6e+13", "log10_rate_constant_per_s": {"rev-vdW-DF2": [0.1, 2.6, 4.3], "r²SCAN+rVV10": [-3.5, -0.5, 1.7], "optB88-vdW": [0.9, 3.2, 4.8], "RPBE": [0.6, 2.9, 4.6], "range": [4.4, 3.7, 3.1], "range_without_RPBE": [4.4, 3.7, 3.1]}}, "from_the_gas": {"about": "Of an ideal gas that is trapped at every collision, and then either leaves or takes this step, on 15 sites a nm². It assumes a free way to where the path begins, which may be a ready hole in the layer, so the real chance may be orders of magnitude lower.", "collisions_per_site_and_s_at_10_Pa": [12000.0, 11000.0, 10000.0], "log10_chance_per_collision_if_the_way_in_is_free": {"rev-vdW-DF2": [0.0, 0.0, 0.0], "r²SCAN+rVV10": [0.0, 0.0, 0.0], "optB88-vdW": [0.0, 0.0, 0.0], "RPBE": [-6.0, -5.5, -5.2], "range": [6.0, 5.5, 5.2], "range_without_RPBE": [0.0, 0.0, 0.0]}}}, "in_rev-vdW-DF2": {"apart": {"HCOOH*": "O to 1 Ru", "H*": "H to 3 Ru", "HCOO*": "O to 1 Ru (×2)"}, "along_the_path": {"before": {"eV_against_the_top_on_the_structures_mesh": -0.15, "parting_O4–H5_Å": 1.04, "bonded": "O to 1 Ru"}, "top": {"eV_against_the_top_on_the_structures_mesh": 0.0, "parting_O4–H5_Å": 1.34, "bonded": "O to 1 Ru"}, "after": {"eV_against_the_top_on_the_structures_mesh": -1.31, "parting_O4–H5_Å": 3.16, "bonded": "O to 1 Ru (×2); H to 3 Ru"}}, "at_the_top": {"bonds_to_the_slab_Å": {"O1–Ru(s)": [2.14]}, "own_bonds_Å": {"O1–C2": 1.26, "C2–H3": 1.11, "C2–O4": 1.27}, "bader_charge_e": -0.42, "bader_charges_e": {"O1": -1.14, "C2": 1.57, "H3": 0.06, "O4": -1.08, "H5": 0.18}, "work_function_eV": {"the_layer_alone": 3.68, "with_it": 3.83}, "wavenumbers_cm-1": "1048i 76 89 136 228 293 294 655 670 869 959 1287 1333 1550 2889", "to_the_nearest_spectators_Å": ["O1–H(l) 2.47", "C2–H(l) 2.64", "O4–H(l) 2.89"], "structure_Å": "O1 0.00 0.00 2.05; C2 -0.05 -0.93 2.90; H3 -0.07 -0.61 3.97; O4 -0.07 -2.18 2.70; H5 0.02 -2.44 1.39; Ru(s) 0.01 -0.17 -0.09; H(l) -0.82 2.30 2.46; H(l) 2.54 -0.61 2.47; H(l) -2.94 -1.97 2.42"}}, "notes": ["Some of the clean face's values are from a cell of another width."], "doubts": ["The barrier to getting through the layer from the gas has no estimate here, and may be what limits this step."], "run_times": ["a search for a fragment's layers with the learned potential PET-MAD (226 atoms): 4,389 s on 16 vCPUs (AMD EPYC).", "anneals by molecular dynamics, and relaxations with a learned potential, and not DFT (142 atoms): 111 s on one shared H100.", "relaxations with a learned potential, and not DFT (142 atoms): 1 s on one shared H100.", "rev-vdW-DF2 relaxation of a slab in our DFT code, 4 runs (142 atoms): 220 to 379 s each on 16 vCPUs (AMD EPYC).", "rev-vdW-DF2 single point on a slab in our DFT code, with a search for lower electronic states, 3 runs (142 to 147 atoms): 130 to 1,275 s each on 16 vCPUs (AMD EPYC, Intel Xeon).", "a search for a fragment's poses with the learned potential PET-MAD (105 atoms): 618 s on 16 vCPUs (AMD EPYC).", "a search for a step's saddles with the learned potential PET-MAD, 2 runs (105 to 147 atoms): 1,707 to 2,076 s each on 16 vCPUs (AMD EPYC, Intel Xeon).", "a search for a fragment's poses among spectators with the learned potential PET-MAD (147 atoms): 582 s on 16 vCPUs (AMD EPYC).", "rev-vdW-DF2 search for a saddle and its ends in our DFT code, with the learned potential PET-MAD choosing the steps (147 atoms): 1,979 s on 16 vCPUs (AMD EPYC).", "r²SCAN+rVV10 single point on a slab in our DFT code, with a search for lower electronic states, 2 runs (142 to 147 atoms): 298 to 1,611 s each on 16 vCPUs (AMD EPYC, Intel Xeon).", "optB88-vdW single point on a slab in our DFT code, with a search for lower electronic states, 2 runs (142 to 147 atoms): 106 to 154 s each on 16 vCPUs (AMD EPYC, Intel Xeon).", "RPBE single point on a slab in our DFT code, with a search for lower electronic states, 2 runs (142 to 147 atoms): 69 to 127 s each on 16 vCPUs (AMD EPYC).", "rev-vdW-DF2 force constants of an adsorbate by finite differences in our DFT code (147 atoms): 1,059 s on 16 vCPUs (AMD EPYC)."]}